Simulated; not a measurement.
{"formula": "La5Ru2Te2", "space_group": "Cmce", "property": "Mössbauer parameters", "of": {"nucleus": "99Ru"}, "method": {"name": "r²SCAN+rVV10", "program": "dft", "known_error": "In our tests its isomer shifts missed 11 measured ones by 0.06 mm/s on average, of a range of 1.9."}, "notes": ["The parameters are for atoms at rest. Velocities are for the γ ray of 89.4 keV. The coupling is eQVzz, for the excited level's tabulated quadrupole moment Q of +231 mb (Stone, IAEA, INDC(NDS)-0833, 2021).", "The hyperfine field rests on the calculated magnetic order, leaves out its orbital and dipolar parts, which can be as large, and isn't given as a value. In our tests on two oxides, with parallel spins, it was 0.9 and 2.9 times the measured one.", "The isomer shift is against Ru metal, from the density at the nucleus by a straight line that is fitted to the measured shifts of 11 sites. Four of those are complex ions, which we calculated in salts of our own choice. We haven't compared this nucleus's calculated couplings with measured ones.", "Spin–orbit coupling is left out, which can move the gradients at and beside Te. In our tests it moved some heavy elements' by next to nothing, and Bi's in Bi₂Se₃ by over half.", "The gradients are those of the magnetic state, whose order, uneven filling of the orbitals or slight distortion can give a site a gradient or an asymmetry that the structure's symmetry forbids."], "caution": "Some of these results are doubtful; see the notes after them.", "structure": {"cell": {"a": 16.222, "b": 8.059, "c": 8.032}, "sites": [["La", "4a", 0, 0, 0], ["La", "16g", 0.1161, 0.1629, 0.3381], ["Ru", "8f", 0, 0.1485, 0.6448], ["Te", "8d", 0.2078, 0, 0]], "relaxed_in": "r²SCAN+rVV10", "starting_structure": "a guess, made by putting other elements into a known structure and scaling its cell"}, "values": {"sites": {"Ru": {"isomer_shift_mm_per_s": 0.23, "quadrupole_coupling_mm_per_s": -0.07, "Vzz_1e21_V_per_m2": -0.93, "asymmetry": 0.79, "Vzz_axis": "at 42° to its shortest bond (to La)", "contact_hyperfine_field_T": null}}}, "ground_state": {"method": "r²SCAN+rVV10", "program": "dft", "energy_above_hull_meV_per_atom": 63, "magnetic_order": "ferromagnetic", "kind_of_order_is_decided_in_this_method": false}, "notes_on_the_results": {"notes": ["At Ru, a coarser mesh of k-points changes the quadrupole coupling by 0.01 mm/s.", "At Ru the calculation gives a contact hyperfine field of −0.9 T, counted as positive along the crystal's net spin moment.", "By Löwdin's projections, Ru's d orbitals hold 7.53 electrons, and dxy + dx²−y² − (dxz + dyz)/2 − dz² is +0.01, with z along the axis of Vzz. These counts move charge from anions to cations, so they compare only between sites with like neighbours, and to about 0.03 electron. A positive imbalance makes Vzz more positive, but uneven p orbitals, which aren't counted, often outweigh it.", "The remaining notes are on the crystal's structure and ground state.", "The magnetic order is undecided, since a rougher run with opposed spins, which are slight within the atomic spheres, ended near or below parallel spins and wasn't followed up. DFT often gives a metal weak moments that the real one lacks, so this one's may not be real."]}, "run_times": {"this_property": ["r²SCAN+rVV10 single point with electric field gradients, 2 runs (18 atoms, spin-polarised): 2.2 min (162 k-points) and 3.6 min (360 k-points) on 16 vCPUs (Intel Xeon).", "r²SCAN+rVV10 single point (18 atoms, 162 k-points, spin-polarised): 3.1 min on 16 vCPUs (Intel Xeon).", "Together these used 2.4 vCPU-hours."]}}